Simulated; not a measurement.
{"formula": "BiTa3O9", "space_group": "P2_1/m", "property": "surface energy and band edges", "of": {"face": "(1 0 -2)", "termination": "2 O, with 2 O at 0.30 Å and O at 0.77 Å beneath it as cut"}, "method": {"name": "r²SCAN on a slab, with HSE06 for the band edges that are marked so", "program": "dft", "known_error": "In our tests on ten faces, ionisation energies were on average 0.4 eV off in HSE06 and 0.8 in r²SCAN, and up to 1.1 and 1.7 too low (MgO), and seven faces' affinities 0.3 and 0.4 eV off on average, and up to 0.9 and 1.2; the surface energy is untested."}, "notes": ["The band edges are the crystal's own, and leave out the face's states in the gap.", "The cut breaks 8.0 Ta–O (2.02 to 2.03 Å) and 2.0 Bi–O (2.41 Å) bonds per nm², for the two new faces together.", "The slab is bare and stoichiometric. A learned potential (PET-OMat) chose its cut and starting positions, from which r²SCAN relaxed it, with its middle held. A reconstruction may have been missed.", "The remaining notes are on the crystal's structure and ground state.", "With spin–orbit coupling a gap in r²SCAN is usually too narrow, so it needn't be nearer the real one than the gap without."], "structure": {"cell": {"a": 5.393, "b": 7.545, "c": 8.25, "beta": 92.55}, "sites": [["Bi", "2e", 0.0409, 0.25, 0.438], ["Ta", "2a", 0, 0, 0], ["Ta", "4f", 0.4729, 0.0062, 0.6995], ["O", "2e", 0.087, 0.25, 0.9838], ["O", "2e", 0.3518, 0.25, 0.6601], ["O", "2e", 0.435, 0.25, 0.3122], ["O", "4f", 0.1573, 0.5563, 0.789], ["O", "4f", 0.2664, 0.537, 0.4681], ["O", "4f", 0.3176, 0.55, 0.1228]], "relaxed_in": "r²SCAN", "starting_structure": "a calculated one from the Alexandria database", "slab": {"atoms": 156, "thickness_A": 20.1, "surface_cell": {"a": 7.55, "b": 13.28, "gamma": 90.0}}}, "values": {"surface_energy_J_per_m2": 0.77, "ionisation_energy_eV": 7.39, "electron_affinity_eV": 3.97, "ionisation_energy_hse06_eV": 7.97, "electron_affinity_hse06_eV": 3.67, "gap_at_face_eV": 2.94, "filled_surface_states_above_valence_top_eV": 0.48, "tensile_surface_stress_averaged_over_directions_N_per_m": 0.7, "outer_atoms_move_out_from_slab_middle_A": {"O": -0.1}}, "ground_state": {"method": "r²SCAN", "program": "dft", "energy_above_hull_meV_per_atom": 11, "magnetic_order": "none"}, "notes_on_the_results": {"notes": ["The values leave out spin–orbit coupling, which takes the crystal's gap from 3.42 to 3.22 eV, and can move both band edges.", "Another cut of this face gives 0.84 J/m².", "The remaining notes are on the crystal's structure and ground state.", "Without spin–orbit coupling, a wide gap in r²SCAN of an oxide of Bi is typically within about 10% of the measured edge of absorption."]}, "run_times": {"this_property": ["The learned potential PET-OMat, first guess at the structure, which DFT may not use (26 atoms): 19 s on 4 vCPUs (Intel Xeon).", "The learned potential PET-OMat, screening and relaxations of candidate slabs, 4 runs: from 2.8 min (at most 128 atoms, 1 face) to 17 min (at most 128 atoms, 13 faces) on 16 vCPUs (AMD EPYC), summing to 33 min.", "r²SCAN relaxation in a fixed cell (104 atoms, 6 k-points, cell with vacuum, 9 steps): 6 s on one H100 GPU.", "r²SCAN relaxation in a fixed cell, 7 runs (cell with vacuum): from 21 s (52 atoms, 9 k-points, 8 steps) to 3.4 min (156 atoms, 6 k-points, 10 steps) on 16 vCPUs, summing to 11 min.", "r²SCAN single point (104 atoms, 6 k-points, cell with vacuum): 4 s on one H100 GPU.", "r²SCAN single point, 4 runs: from 13 s (26 atoms, 36 k-points) to 50 s (26 atoms, 54 k-points) on 4 vCPUs, summing to 2.0 min.", "r²SCAN single point, 10 runs (cell with vacuum): from 12 s (104 atoms, 2 k-points) to 73 s (156 atoms, 6 k-points) on 16 vCPUs (AMD EPYC), summing to 5.1 min.", "r²SCAN single point with band energies, 4 runs (cell with vacuum): from 55 s (78 atoms, 12 k-points, bands at 22 k-points) to 2.6 min (156 atoms, 6 k-points, bands at 14 k-points) on 16 vCPUs (AMD EPYC), summing to 7.7 min.", "r²SCAN single point with band energies, 2 runs (26 atoms, bands at 1 k-point): 13 s (16 k-points) and 13 s (24 k-points) on 4 vCPUs (AMD EPYC).", "HSE06 single point with band energies (26 atoms, 16 k-points, bands at 3 k-points): 22 s on 16 vCPUs (AMD EPYC).", "HSE06 single point, 4 runs (cell with vacuum): from 77 s (52 atoms, 6 k-points) to 3.1 min (78 atoms, 4 k-points) on 16 vCPUs (AMD EPYC), summing to 8.3 min.", "Together these used 18 vCPU-hours and 9 s of an H100.", "These runs were for 4 cuts of its faces together."]}}